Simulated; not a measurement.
{"material": "amorphous Nb₀.₈Hf₀.₂O₂.₄ on Ge", "family": "amorphous insulators on silicon, germanium and other cubic channels", "design": {"channel": "Ge", "host": "Nb", "guest": "Hf", "share": 0.2, "nitrogen": 0}, "what": "one periodic stack of amorphous Nb₀.₈Hf₀.₂O₂.₄ and Ge(001), with two interfaces", "formula": "Hf7Nb28Ge88O100", "method": "A stack is periodic, with two abrupt interfaces on Ge(001), and has no native oxide, interlayer, hydrogen or fixed charge. The insulator has just enough extra anions to take the electrons of the faces' cut bonds. The insulator was melted and quenched between the faces by the learned potential PET-MAD, with every mass set to 25 u, under restraints that keep the channel whole, its back bonds free of anions, the anions apart and the film unpolarised. Then r²SCAN relaxed it for up to about eight steps at one k-point, with the channel's inner planes held, and lined up the two sides by the potentials at their atoms. The insulator's edges are medians over 6 cells of the glass alone, which PET-MAD quenched and r²SCAN relaxed. They are from PBE0 with 1/ε∞ of exact exchange, in one snapshot of PET-MAD's zero-point and 300 K vibrations. The channel's edges are HSE06's at r²SCAN's lattice, with the valence edge raised as spin–orbit coupling raises r²SCAN's. The code is our DFT code, but for the channel's lattice and spin–orbit shift and the glass's ε∞, which are VASP's.", "check_against_measurements": {"summary": "This method failed its check, against internal photoemission from one group on 12 channels and photoemission from seven groups on silicon. Between channels, a change in the insulator's conduction edge over the channel's valence edge was 0.68 eV off (root mean square), where 0.5 was allowed and predicting no change gives 0.70. A change of insulator was 0.69 eV off for electrons, against 0.64, and 0.87 for holes, against 0.92. Without silica, both were about twice as far off as predicting no change. Against internal photoemission, the conduction edges of insulators other than silica lay 0.5 eV too low on silicon, on average, and 0.5 eV too high on germanium. Barriers for holes were 0.7 eV too high on average, and Al₂O₃'s and HfO₂'s on silicon 0.9 to 2.3 eV too high. Nine of the alloy channels weren't compared, SiGe among them. The channel's gap, which the barrier for electrons subtracts, is unchecked, as are the density, the permittivity and the bonds.", "properties": {}}, "caveats": ["The potential feels no long-range field, and it sets where the ions near the interface end up, and so the interface's dipole. Melting eight pairs again in r²SCAN moved their mean barriers by up to 0.7 eV, and the standard errors leave that out.", "A stack has a gap if r²SCAN gives it over 0.3 eV at its one k-point. The others are averaged in, and the mean is unsound if they are the majority.", "By our own rule, a cell is partly crystallised if its cations' strongest Bragg peak is over half a perfect crystal's. Glassy ones have 0.15 to 0.4 of it, and some lie between.", "The hybrid's gaps of these glasses can miss those of real films by about 2 eV either way. Silica's is 9.9 eV against a measured 8.9 (Afanas'ev and Stesmans, 2000)."], "this_stack": {"electron_barrier_ev": 1.339, "hole_barrier_ev": 3.184, "r2scan_gap_at_one_k_point_ev": 0.845}, "mean_of_all_stacks": {"electron_barrier_ev": 1.115, "hole_barrier_ev": 3.405, "percent_with_a_gap": 90.0}, "partly_crystallised": false, "strongest_bragg_peak_of_the_cations": 0.223, "mean_atom_of_the_channel_faces": {"bonds_to_insulator_anions": 2.125, "bonds_to_insulator_cations": 0.0, "bonds_along_the_face": 0.0, "share_with_under_four_bonds": 0.0}, "largest_force_left_ev_angstrom": 0.418, "quench_ps": 13.8, "structure_from_learned_potential": {"lattice_angstrom": [[11.361, 0.0, 0.0], [0.0, 11.361, 0.0], [0.0, 0.0, 38.577]], "sites_fractional": [["Ge", 0.9984, 0.9799, 0.3732], ["Ge", 0.2861, 0.2839, 0.3703], ["Ge", 0.9792, 0.4877, 0.363], ["Ge", 0.2691, 0.7594, 0.3713], ["Ge", 0.4775, 0.9756, 0.3658], ["Ge", 0.77, 0.2781, 0.3669], ["Ge", 0.4906, 0.4952, 0.3737], ["Ge", 0.7756, 0.7828, 0.3676], ["Ge", 0.1351, 0.3788, 0.3325], ["Ge", 0.3757, 0.1308, 0.3324], ["Ge", 0.1286, 0.8706, 0.3336], ["Ge", 0.3788, 0.6238, 0.3326], ["Ge", 0.6196, 0.3802, 0.3311], ["Ge", 0.8841, 0.1239, 0.336], ["Ge", 0.629, 0.8791, 0.3305], ["Ge", 0.87, 0.632, 0.3298], ["Ge", 0.0045, 0.2499, 0.2968], ["Ge", 0.2488, 0.0016, 0.2962], ["Ge", 0.0031, 0.7521, 0.295], ["Ge", 0.2531, 0.5043, 0.2949], ["Ge", 0.5023, 0.2496, 0.2946], ["Ge", 0.7553, 0.0075, 0.2959], ["Ge", 0.5021, 0.7497, 0.2953], ["Ge", 0.7466, 0.5018, 0.2944], ["Ge", 0.125, 0.125, 0.2577], ["Ge", 0.375, 0.375, 0.2577], ["Ge", 0.125, 0.625, 0.2577], ["Ge", 0.375, 0.875, 0.2577], ["Ge", 0.625, 0.125, 0.2577], ["Ge", 0.875, 0.375, 0.2577], ["Ge", 0.625, 0.625, 0.2577], ["Ge", 0.875, 0.875, 0.2577], ["Ge", 0.0, 0.0, 0.2209], ["Ge", 0.25, 0.25, 0.2209], ["Ge", 0.0, 0.5, 0.2209], ["Ge", 0.25, 0.75, 0.2209], ["Ge", 0.5, 0.0, 0.2209], ["Ge", 0.75, 0.25, 0.2209], ["Ge", 0.5, 0.5, 0.2209], ["Ge", 0.75, 0.75, 0.2209], ["Ge", 0.125, 0.375, 0.1841], ["Ge", 0.375, 0.125, 0.1841], ["Ge", 0.125, 0.875, 0.1841], ["Ge", 0.375, 0.625, 0.1841], ["Ge", 0.625, 0.375, 0.1841], ["Ge", 0.875, 0.125, 0.1841], ["Ge", 0.625, 0.875, 0.1841], ["Ge", 0.875, 0.625, 0.1841], ["Ge", 0.0, 0.25, 0.1472], ["Ge", 0.25, 0.0, 0.1472], ["Ge", 0.0, 0.75, 0.1472], ["Ge", 0.25, 0.5, 0.1472], ["Ge", 0.5, 0.25, 0.1472], ["Ge", 0.75, 0.0, 0.1472], ["Ge", 0.5, 0.75, 0.1472], ["Ge", 0.75, 0.5, 0.1472], ["Ge", 0.125, 0.125, 0.1104], ["Ge", 0.375, 0.375, 0.1104], ["Ge", 0.125, 0.625, 0.1104], ["Ge", 0.375, 0.875, 0.1104], ["Ge", 0.625, 0.125, 0.1104], ["Ge", 0.875, 0.375, 0.1104], ["Ge", 0.625, 0.625, 0.1104], ["Ge", 0.875, 0.875, 0.1104], ["Ge", 0.9955, 0.0045, 0.0724], ["Ge", 0.2543, 0.25, 0.0742], ["Ge", 0.0009, 0.4964, 0.0761], ["Ge", 0.2499, 0.7527, 0.073], ["Ge", 0.5042, 0.0041, 0.0698], ["Ge", 0.744, 0.256, 0.072], ["Ge", 0.4955, 0.5019, 0.0714], ["Ge", 0.7409, 0.7637, 0.0749], ["Ge", 0.1318, 0.3795, 0.0406], ["Ge", 0.3796, 0.1404, 0.034], ["Ge", 0.1236, 0.8778, 0.037], ["Ge", 0.3666, 0.6283, 0.0338], ["Ge", 0.623, 0.3818, 0.0327], ["Ge", 0.8732, 0.1366, 0.036], ["Ge", 0.644, 0.892, 0.0311], ["Ge", 0.8686, 0.6271, 0.0471], ["Ge", 0.0178, 0.253, 0.0033], ["Ge", 0.2575, 0.9999, 0.0016], ["Ge", 0.0041, 0.7234, 0.0098], ["Ge", 0.2244, 0.5047, 0.9971], ["Ge", 0.4713, 0.2933, 0.9935], ["Ge", 0.783, 0.0244, 0.9887], ["Ge", 0.5242, 0.7379, 0.0026], ["Ge", 0.7428, 0.5371, 0.004], ["O", 0.7594, 0.5113, 0.8486], ["O", 0.5574, 0.2463, 0.8752], ["O", 0.5963, 0.421, 0.8153], ["O", 0.3006, 0.9313, 0.84], ["Nb", 0.9984, 0.5575, 0.7943], ["O", 0.9, 0.5041, 0.6646], ["O", 0.3824, 0.2516, 0.522], ["O", 0.076, 0.6015, 0.989], ["O", 0.1917, 0.4816, 0.9511], ["O", 0.3527, 0.3333, 0.8864], ["Nb", 0.768, 0.3885, 0.8029], ["O", 0.5463, 0.8076, 0.8973], ["O", 0.0477, 0.9453, 0.8394], ["O", 0.6337, 0.4859, 0.4], ["Nb", 0.9251, 0.4537, 0.5013], ["O", 0.5282, 0.017, 0.4083], ["Nb", 0.8726, 0.5156, 0.7122], ["O", 0.7242, 0.4874, 0.6007], ["Nb", 0.7714, 0.7104, 0.7648], ["O", 0.2121, 0.7084, 0.4118], ["O", 0.6359, 0.634, 0.9858], ["O", 0.6698, 0.0625, 0.8911], ["Hf", 0.6385, 0.1228, 0.8391], ["O", 0.4495, 0.7218, 0.8325], ["O", 0.9396, 0.4107, 0.8105], ["Nb", 0.7819, 0.0372, 0.7635], ["O", 0.699, 0.7345, 0.4054], ["Nb", 0.4524, 0.3274, 0.8404], ["O", 0.9051, 0.9934, 0.9626], ["O", 0.3917, 0.4979, 0.8323], ["O", 0.9039, 0.7713, 0.9785], ["O", 0.5523, 0.0462, 0.4889], ["Nb", 0.2451, 0.5638, 0.8498], ["O", 0.0326, 0.5525, 0.4778], ["O", 0.3926, 0.3825, 0.3881], ["O", 0.7593, 0.2751, 0.9154], ["O", 0.9896, 0.3647, 0.6053], ["O", 0.3868, 0.1415, 0.4565], ["O", 0.7102, 0.72, 0.8518], ["O", 0.7263, 0.429, 0.7118], ["O", 0.0818, 0.019, 0.41], ["Nb", 0.4325, 0.8576, 0.8563], ["O", 0.5396, 0.573, 0.8811], ["O", 0.5582, 0.9542, 0.8442], ["O", 0.1568, 0.5697, 0.8037], ["Nb", 0.1569, 0.1524, 0.9337], ["O", 0.1324, 0.1437, 0.4747], ["O", 0.5122, 0.209, 0.8131], ["O", 0.3068, 0.5529, 0.8982], ["O", 0.7716, 0.2795, 0.5846], ["Hf", 0.8957, 0.2806, 0.882], ["O", 0.4901, 0.7631, 0.9575], ["Nb", 0.8509, 0.6255, 0.8754], ["O", 0.2676, 0.2572, 0.9411], ["O", 0.7735, 0.1031, 0.719], ["O", 0.9848, 0.7708, 0.4427], ["O", 0.0109, 0.5588, 0.4028], ["Nb", 0.0655, 0.3972, 0.5646], ["O", 0.7975, 0.6646, 0.7178], ["O", 0.7294, 0.6272, 0.9182], ["O", 0.7877, 0.4714, 0.5289], ["O", 0.757, 0.2843, 0.7663], ["O", 0.518, 0.4122, 0.5711], ["O", 0.555, 0.3253, 0.4595], ["Nb", 0.9134, 0.843, 0.9335], ["Nb", 0.5097, 0.208, 0.493], ["Nb", 0.3762, 0.398, 0.5465], ["Hf", 0.8317, 0.3886, 0.6289], ["O", 0.2554, 0.0076, 0.9545], ["O", 0.3265, 0.8639, 0.9023], ["Hf", 0.1832, 0.2587, 0.861], ["O", 0.0281, 0.2144, 0.8402], ["O", 0.1519, 0.4351, 0.8609], ["O", 0.6293, 0.6811, 0.7856], ["O", 0.5203, 0.8147, 0.4559], ["O", 0.9186, 0.0821, 0.7866], ["Hf", 0.589, 0.5963, 0.8316], ["O", 0.2977, 0.9438, 0.4502], ["O", 0.5073, 0.2786, 0.9486], ["O", 0.7747, 0.2698, 0.6618], ["O", 0.4806, 0.5162, 0.9421], ["O", 0.9321, 0.3332, 0.7157], ["Hf", 0.7112, 0.881, 0.8776], ["Nb", 0.408, 0.9123, 0.9431], ["Nb", 0.7887, 0.272, 0.7115], ["O", 0.9938, 0.3533, 0.9693], ["O", 0.3044, 0.2688, 0.8253], ["O", 0.7178, 0.2651, 0.4108], ["Nb", 0.688, 0.3886, 0.562], ["O", 0.2298, 0.3951, 0.5725], ["O", 0.1954, 0.7197, 0.8607], ["O", 0.751, 0.8803, 0.9287], ["O", 0.3752, 0.8698, 0.3826], ["O", 0.877, 0.8027, 0.8826], ["O", 0.7699, 0.8745, 0.7555], ["Nb", 0.3459, 0.4291, 0.928], ["O", 0.7844, 0.9882, 0.8373], ["O", 0.9062, 0.1039, 0.8843], ["O", 0.7818, 0.2474, 0.8392], ["O", 0.6526, 0.0725, 0.7869], ["O", 0.0617, 0.261, 0.9076], ["O", 0.2, 0.0906, 0.8882], ["O", 0.002, 0.5398, 0.7437], ["O", 0.6867, 0.1216, 0.9667], ["O", 0.4951, 0.0369, 0.9344], ["Nb", 0.5806, 0.6769, 0.4344], ["O", 0.9234, 0.4552, 0.9014], ["Nb", 0.9839, 0.5066, 0.9454], ["O", 0.8786, 0.8845, 0.3848], ["Nb", 0.4574, 0.9793, 0.451], ["O", 0.3687, 0.5088, 0.5166], ["O", 0.4594, 0.6146, 0.4078], ["O", 0.0615, 0.8997, 0.9172], ["Nb", 0.6281, 0.1819, 0.9231], ["O", 0.3818, 0.8994, 0.9943], ["O", 0.2234, 0.2213, 0.4072], ["O", 0.9685, 0.6586, 0.9229], ["O", 0.7925, 0.5228, 0.7739], ["O", 0.6213, 0.2698, 0.5237], ["Hf", 0.1659, 0.889, 0.8742], ["Nb", 0.6823, 0.3986, 0.4389], ["O", 0.644, 0.5631, 0.4629], ["Nb", 0.5728, 0.6445, 0.9219], ["O", 0.9169, 0.7103, 0.7873], ["Nb", 0.0751, 0.6533, 0.4372], ["O", 0.1017, 0.1389, 0.9829], ["O", 0.9703, 0.6144, 0.8447], ["O", 0.0044, 0.3255, 0.5226], ["O", 0.3573, 0.3997, 0.9862], ["O", 0.8339, 0.4041, 0.4631], ["Nb", 0.9398, 0.0622, 0.8376], ["O", 0.8419, 0.5199, 0.969], ["Nb", 0.2048, 0.0924, 0.4392], ["O", 0.0127, 0.5327, 0.5478], ["O", 0.8828, 0.3796, 0.3791]]}, "structure_after_r2scan": {"lattice_angstrom": [[11.361, 0.0, 0.0], [0.0, 11.361, 0.0], [0.0, 0.0, 38.577]], "sites_fractional": [["Ge", 0.9933, 0.986, 0.3711], ["Ge", 0.2814, 0.2792, 0.3688], ["Ge", 0.9875, 0.4752, 0.3618], ["Ge", 0.2598, 0.7645, 0.3692], ["Ge", 0.4791, 0.9688, 0.3651], ["Ge", 0.7672, 0.2795, 0.3647], ["Ge", 0.4827, 0.4931, 0.3703], ["Ge", 0.7876, 0.7793, 0.3717], ["Ge", 0.1354, 0.3707, 0.3294], ["Ge", 0.378, 0.1264, 0.3329], ["Ge", 0.1225, 0.8748, 0.3323], ["Ge", 0.3723, 0.6257, 0.3319], ["Ge", 0.6179, 0.3819, 0.3302], ["Ge", 0.8819, 0.1271, 0.3347], ["Ge", 0.6351, 0.8691, 0.332], ["Ge", 0.8779, 0.6302, 0.3324], ["Ge", 0.0019, 0.2479, 0.2946], ["Ge", 0.249, 0.002, 0.2956], ["Ge", 0.0018, 0.7507, 0.2943], ["Ge", 0.2518, 0.5031, 0.2936], ["Ge", 0.5015, 0.2484, 0.2943], ["Ge", 0.7533, 0.0043, 0.2959], ["Ge", 0.5012, 0.7495, 0.295], ["Ge", 0.7498, 0.504, 0.2948], ["Ge", 0.125, 0.125, 0.2577], ["Ge", 0.375, 0.375, 0.2577], ["Ge", 0.125, 0.625, 0.2577], ["Ge", 0.375, 0.875, 0.2577], ["Ge", 0.625, 0.125, 0.2577], ["Ge", 0.875, 0.375, 0.2577], ["Ge", 0.625, 0.625, 0.2577], ["Ge", 0.875, 0.875, 0.2577], ["Ge", 0.0, 0.0, 0.2209], ["Ge", 0.25, 0.25, 0.2209], ["Ge", 0.0, 0.5, 0.2209], ["Ge", 0.25, 0.75, 0.2209], ["Ge", 0.5, 0.0, 0.2209], ["Ge", 0.75, 0.25, 0.2209], ["Ge", 0.5, 0.5, 0.2209], ["Ge", 0.75, 0.75, 0.2209], ["Ge", 0.125, 0.375, 0.1841], ["Ge", 0.375, 0.125, 0.1841], ["Ge", 0.125, 0.875, 0.1841], ["Ge", 0.375, 0.625, 0.1841], ["Ge", 0.625, 0.375, 0.1841], ["Ge", 0.875, 0.125, 0.1841], ["Ge", 0.625, 0.875, 0.1841], ["Ge", 0.875, 0.625, 0.1841], ["Ge", 0.0, 0.25, 0.1472], ["Ge", 0.25, 0.0, 0.1472], ["Ge", 0.0, 0.75, 0.1472], ["Ge", 0.25, 0.5, 0.1472], ["Ge", 0.5, 0.25, 0.1472], ["Ge", 0.75, 0.0, 0.1472], ["Ge", 0.5, 0.75, 0.1472], ["Ge", 0.75, 0.5, 0.1472], ["Ge", 0.125, 0.125, 0.1104], ["Ge", 0.375, 0.375, 0.1104], ["Ge", 0.125, 0.625, 0.1104], ["Ge", 0.375, 0.875, 0.1104], ["Ge", 0.625, 0.125, 0.1104], ["Ge", 0.875, 0.375, 0.1104], ["Ge", 0.625, 0.625, 0.1104], ["Ge", 0.875, 0.875, 0.1104], ["Ge", 0.9968, 0.0014, 0.0726], ["Ge", 0.2559, 0.247, 0.0742], ["Ge", 0.0023, 0.4931, 0.0766], ["Ge", 0.2504, 0.7505, 0.0729], ["Ge", 0.5056, 0.001, 0.0698], ["Ge", 0.745, 0.2524, 0.0724], ["Ge", 0.4951, 0.4993, 0.0716], ["Ge", 0.7427, 0.7607, 0.075], ["Ge", 0.127, 0.3703, 0.0405], ["Ge", 0.3767, 0.1317, 0.0335], ["Ge", 0.1202, 0.8711, 0.0362], ["Ge", 0.3621, 0.6196, 0.0336], ["Ge", 0.6211, 0.3752, 0.033], ["Ge", 0.8697, 0.1279, 0.0361], ["Ge", 0.6398, 0.882, 0.0302], ["Ge", 0.8675, 0.6206, 0.0473], ["Ge", 0.0142, 0.2413, 0.0037], ["Ge", 0.2597, 0.9859, 0.0018], ["Ge", 0.0025, 0.7135, 0.0096], ["Ge", 0.2191, 0.4943, 0.9977], ["Ge", 0.468, 0.2845, 0.9947], ["Ge", 0.7791, 0.0107, 0.99], ["Ge", 0.5187, 0.7271, 0.0033], ["Ge", 0.7394, 0.5303, 0.005], ["O", 0.7513, 0.4973, 0.849], ["O", 0.549, 0.2302, 0.8755], ["O", 0.5902, 0.4073, 0.8151], ["O", 0.2922, 0.9125, 0.8396], ["Nb", 0.9892, 0.5382, 0.7941], ["O", 0.8866, 0.4885, 0.6646], ["O", 0.3669, 0.244, 0.5203], ["O", 0.0754, 0.5923, 0.9886], ["O", 0.1864, 0.4656, 0.9518], ["O", 0.3436, 0.3148, 0.887], ["Nb", 0.7579, 0.37, 0.802], ["O", 0.5368, 0.7958, 0.8983], ["O", 0.0398, 0.9282, 0.8397], ["O", 0.626, 0.49, 0.3987], ["Nb", 0.9043, 0.4704, 0.4984], ["O", 0.5255, 0.01, 0.4084], ["Nb", 0.8638, 0.4968, 0.7123], ["O", 0.7114, 0.4809, 0.5998], ["Nb", 0.7665, 0.6972, 0.7643], ["O", 0.1869, 0.7231, 0.409], ["O", 0.63, 0.6225, 0.9861], ["O", 0.6643, 0.0477, 0.8917], ["Hf", 0.6316, 0.1072, 0.8398], ["O", 0.4451, 0.7062, 0.8324], ["O", 0.9299, 0.3939, 0.8114], ["Nb", 0.7712, 0.0257, 0.7627], ["O", 0.687, 0.7394, 0.406], ["Nb", 0.4443, 0.3099, 0.8407], ["O", 0.9007, 0.9772, 0.9638], ["O", 0.3807, 0.4782, 0.8327], ["O", 0.8996, 0.7547, 0.9783], ["O", 0.5412, 0.0444, 0.488], ["Nb", 0.2356, 0.5426, 0.8507], ["O", 0.9941, 0.5843, 0.4739], ["O", 0.3868, 0.3804, 0.3857], ["O", 0.753, 0.2609, 0.9148], ["O", 0.9782, 0.3689, 0.6005], ["O", 0.38, 0.1405, 0.4541], ["O", 0.7052, 0.7066, 0.8525], ["O", 0.7144, 0.413, 0.7123], ["O", 0.0789, 0.0187, 0.4081], ["Nb", 0.4251, 0.8412, 0.8563], ["O", 0.5291, 0.5634, 0.8812], ["O", 0.5486, 0.9411, 0.8449], ["O", 0.1466, 0.5489, 0.8038], ["Nb", 0.1519, 0.1343, 0.9345], ["O", 0.1274, 0.138, 0.4734], ["O", 0.5086, 0.1963, 0.8128], ["O", 0.2983, 0.5331, 0.8987], ["O", 0.7591, 0.2744, 0.5816], ["Hf", 0.8903, 0.2664, 0.882], ["O", 0.4821, 0.7452, 0.9577], ["Nb", 0.8448, 0.6123, 0.8759], ["O", 0.262, 0.2405, 0.9422], ["O", 0.7578, 0.0903, 0.7177], ["O", 0.9298, 0.7113, 0.4107], ["O", 0.0602, 0.5068, 0.4023], ["Nb", 0.0523, 0.4117, 0.56], ["O", 0.7923, 0.6478, 0.7178], ["O", 0.721, 0.6089, 0.918], ["O", 0.7701, 0.4721, 0.5277], ["O", 0.7486, 0.2655, 0.7657], ["O", 0.5034, 0.3984, 0.5734], ["O", 0.5445, 0.3201, 0.4565], ["Nb", 0.9084, 0.8292, 0.934], ["Nb", 0.4941, 0.2047, 0.4902], ["Nb", 0.3714, 0.3917, 0.5442], ["Hf", 0.8221, 0.3809, 0.6259], ["O", 0.2513, 0.9915, 0.9546], ["O", 0.3185, 0.8488, 0.9021], ["Hf", 0.177, 0.2377, 0.8615], ["O", 0.0219, 0.1966, 0.8401], ["O", 0.1415, 0.4148, 0.8613], ["O", 0.6268, 0.6649, 0.7858], ["O", 0.508, 0.8081, 0.4551], ["O", 0.9065, 0.0672, 0.7866], ["Hf", 0.5866, 0.582, 0.8323], ["O", 0.2915, 0.9425, 0.4485], ["O", 0.5032, 0.2634, 0.9498], ["O", 0.7654, 0.261, 0.6592], ["O", 0.4759, 0.4965, 0.9419], ["O", 0.9194, 0.3135, 0.714], ["Hf", 0.7037, 0.8671, 0.879], ["Nb", 0.4058, 0.896, 0.9421], ["Nb", 0.7746, 0.2574, 0.7086], ["O", 0.9874, 0.3401, 0.9693], ["O", 0.2981, 0.2476, 0.8257], ["O", 0.7102, 0.2661, 0.4082], ["Nb", 0.6718, 0.3842, 0.5604], ["O", 0.217, 0.4139, 0.565], ["O", 0.1873, 0.7004, 0.861], ["O", 0.7446, 0.8651, 0.9297], ["O", 0.3706, 0.8683, 0.3814], ["O", 0.8706, 0.7903, 0.8831], ["O", 0.7647, 0.8616, 0.7555], ["Nb", 0.3385, 0.4096, 0.9288], ["O", 0.7766, 0.9727, 0.8382], ["O", 0.8984, 0.0888, 0.8841], ["O", 0.7742, 0.233, 0.8389], ["O", 0.6439, 0.0541, 0.7876], ["O", 0.0552, 0.2417, 0.9081], ["O", 0.1957, 0.0737, 0.8886], ["O", 0.9944, 0.5183, 0.743], ["O", 0.685, 0.1063, 0.9662], ["O", 0.4901, 0.0229, 0.9341], ["Nb", 0.5691, 0.671, 0.4326], ["O", 0.9176, 0.4394, 0.9022], ["Nb", 0.9776, 0.4921, 0.9459], ["O", 0.8605, 0.9126, 0.3838], ["Nb", 0.4518, 0.9706, 0.4501], ["O", 0.3917, 0.4968, 0.5129], ["O", 0.4484, 0.6123, 0.4057], ["O", 0.0558, 0.8854, 0.9174], ["Nb", 0.6225, 0.1672, 0.9238], ["O", 0.3829, 0.8862, 0.9935], ["O", 0.2145, 0.2269, 0.4067], ["O", 0.9595, 0.6439, 0.9222], ["O", 0.7881, 0.5049, 0.773], ["O", 0.6017, 0.275, 0.522], ["Hf", 0.1589, 0.8699, 0.8741], ["Nb", 0.671, 0.3969, 0.4364], ["O", 0.6336, 0.559, 0.4617], ["Nb", 0.565, 0.6268, 0.9232], ["O", 0.9119, 0.6931, 0.7863], ["Nb", 0.0534, 0.6429, 0.4282], ["O", 0.0953, 0.1255, 0.9833], ["O", 0.9606, 0.5994, 0.8442], ["O", 0.9948, 0.3447, 0.5174], ["O", 0.3523, 0.3879, 0.9865], ["O", 0.8232, 0.4064, 0.4609], ["Nb", 0.932, 0.0456, 0.8377], ["O", 0.8372, 0.5087, 0.9698], ["Nb", 0.2009, 0.0935, 0.4373], ["O", 0.993, 0.5474, 0.5454], ["O", 0.8764, 0.3828, 0.378]]}, "definitions": "The barrier for holes is the channel's valence edge less the insulator's, and that for electrons is the insulator's conduction edge less the channel's. By our own rule, the glass's valence edge passes over one filled level for every 20 anions, which in oxides usually puts it 0.2 to 0.7 eV under the highest, and with nitrogen can put it further. Its conduction edge passes over up to as many empty levels that are spread over fewer than ten atoms.", "run_times": ["r²SCAN and HSE06 on the channel's crystal in our DFT code (8 atoms): 44 s on 16 vCPUs (Intel Xeon).", "melt, quench and vibrations of the glass with PET-MAD, 6 runs (102 atoms): 2,470 to 2,648 s each on 4 vCPUs (AMD EPYC).", "r²SCAN relaxation of the glass in our DFT code, 6 runs (102 atoms): 309 to 752 s each on 16 vCPUs (AMD EPYC, Intel Xeon).", "levels of the glass in our DFT code, once with HSE06 and twice with dielectric-dependent PBE0, 6 runs (102 atoms): 361 to 757 s each on 16 vCPUs (AMD EPYC, Intel Xeon).", "melt and quench of the insulator on the channel with PET-MAD, 10 runs (223 atoms): 582 to 1,349 s each on 16 vCPUs (AMD EPYC, Intel Xeon).", "r²SCAN relaxation of the stack in our DFT code, 10 runs (223 atoms): 328 to 590 s each on 16 vCPUs (AMD EPYC, Intel Xeon)."]}